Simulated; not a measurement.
{"formula": "TiB", "space_group": "Pnma", "property": "relaxed structure and ground state", "method": {"name": "PBE", "program": "VASP 6.6.1", "in_general": "The crystal is relaxed with density functional theory in VASP, a plane-wave PAW code, using PBE, a GGA functional, with spin. DFT starts from a learned potential's guess (PET-MAD or PET-OMat) where that lies near the starting structure, and from the starting structure too where the guess goes far. A few collinear magnetic orders are tried wherever a moment survives, and the relaxation keeps the starting symmetry unless such an order lowers it. All this is at 0 K, for perfectly ordered crystals, without zero-point energy, spin–orbit coupling, a Hubbard U or long-range dispersion forces. VASP gives the energies, forces and stresses, and our own optimiser moves the atoms and the cell, with the stress corrected for the finite cutoff."}, "structure": {"cell": {"a": 6.112, "b": 3.053, "c": 4.567}, "sites": [["Ti", "4c", 0.1775, 0.25, 0.1223], ["B", "4c", 0.0299, 0.25, 0.5988]], "relaxed_in": "PBE", "starting_structure": "a measured one from the Crystallography Open Database", "before_relaxation": {"space_group": "Pnma", "cell": {"a": 6.12, "b": 3.06, "c": 4.56}, "sites": [["Ti", "4c", 0.177, 0.25, 0.123], ["B", "4c", 0.029, 0.25, 0.603]]}}, "values": {"volume_Å3_per_atom": 10.65, "density_g_per_cm3": 4.57, "formation_energy_eV_per_atom": -0.842, "band_gap_eV": 0.0, "magnetic_order": "none"}, "measured": ["Measured at an unlisted temperature: a = 6.120 Å, b = 3.060 Å and c = 4.560 Å (Wyckoff, Crystal Structures, volume 1, 1963; COD 9008946). The relaxed volume is 0.2% smaller. In the measured cell, the relaxed fractional coordinates put every atom within 0.02 Å of its measured place."], "notes_on_the_results": {"notes": ["Relaxed TiB: space group Pnma, 8 atoms in the primitive cell, 10.65 Å³ per atom, 4.57 g/cm³", "Neighbours: Ti has 7 B at 2.35 to 2.56 Å and 10 Ti at 2.88 to 3.27 Å. B has 2 B at 1.81 Å (115° apart) and 7 Ti at 2.35 to 2.56 Å.", "Formation energy: −0.842 eV per atom, from hcp Ti (space group P6_3/mmc) and α-rhombohedral B (space group R-3m).", "Magnetism: no moments. No lower state came from starting with parallel spins.", "Band gap (PBE): none, so it is a metal. The density of states at the Fermi level, averaged over about 0.1 eV, is 0.50 per eV per atom."]}, "run_times": {"this_calculation": ["VASP, PBE single point, 4 runs (8 atoms): from 15 s (48 k-points, spin-polarised, light settings) to 44 s (540 k-points) on 16 vCPUs, summing to 2.1 min.", "The learned potential PET-OMat, finite-difference Hessian to precondition DFT's relaxation, 2 runs (8 atoms): 9 s each on 4 vCPUs (Intel Xeon).", "VASP, PBE relaxation, 2 runs (8 atoms, 2 steps): 40 s (240 k-points) and 54 s (540 k-points) on 16 vCPUs (AMD EPYC).", "VASP, PBE single point with band energies (8 atoms, 500 k-points, bands at 212 k-points): 1.7 min on 16 vCPUs (AMD EPYC).", "Together these used 86 vCPU-minutes."]}}